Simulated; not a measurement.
{"formula": "Na3Ce2SmS6", "space_group": "C2/m", "property": "relaxed structure and formation energy", "method": {"name": "r²SCAN", "program": "our DFT code", "known_error": "On compounds of trivalent lanthanides with 4f in the core in our tests, it missed measured volumes by 1.5% and five formation enthalpies by 0.1 eV per atom on average. Its competing phases and elements may have used any of our builds. Put on one zero, their energies agreed within 0.13 meV per atom in nine of ten, but about one magnetic run in fifty ended in another state."}, "notes": ["A learned potential took the relaxation's first steps, and DFT finished it. No distortion of lower symmetry was looked for, except any that an order of spins or orbitals brings, so the crystal may be unstable against one.", "The hull is built from a list of measured and predicted phases of these elements, in the same method. Most of those were relaxed by a learned potential and then loosely by DFT, which in a few left the potential's cell as it was.", "A label such as Na1 counts that element's sites, in the structure's order.", "The formation energy is relative to bcc Na, fcc Ce, rhombohedral Sm and orthorhombic S₈.", "Our list of phases has no other structure of this formula, so none was compared.", "Sm is calculated as trivalent, with its 4f electrons held in the core, so their moment and levels are left out. Its PAW file is pslibrary's, regenerated with an added f projector that was set by agreement with VASP.", "Holding 4f in the core leaves false steps in formation energy from one lanthanide to the next. The energy above the hull mostly cancels these steps. r²SCAN leaves the 4f electron of trivalent Ce at the Fermi level, which can make an insulator a metal. A partly filled 4f shell has several states in r²SCAN, and a calculation can end in one that is up to 0.1 eV per atom above the lowest. A frozen 4f shell overstates the lanthanides' contraction. In our r²SCAN tests against measured cells, insulators' volumes were typically 2% too large with Pr or Nd and 1 to 2% too small with Dy to Tm, against 0.5% too large with Y, La or Lu. Sm's empty 4f level may really lie below the conduction band, and narrow the gap.", "Beside the open 4f shell of trivalent Ce, Eu or Yb, the gap in r²SCAN usually opens at the 4f levels, and was 4 to 8 times too narrow in our tests on five oxides.", "r²SCAN can choose the wrong magnetic order, or give one to a crystal that really has none.", "The moment on Ce is the spin alone, without the orbital moment, which opposes the spin and is usually larger."], "caution": "Some of these results are doubtful; see the notes after them.", "values": {"formation_energy_eV_per_atom": -2.099, "energy_above_hull_meV_per_atom": 1, "band_gap_eV": 0.76, "gap_is_direct": false, "least_direct_gap_eV": 0.8, "density_g_per_cm3": 3.91, "volume_Å3_per_atom": 24.51, "magnetic_order_without_the_4f_moments_of_Sm": "ferromagnetic", "kind_of_order_is_decided_in_this_method": false, "net_moment_without_the_4f_moments_of_Sm_μB_per_formula_unit": 2.0, "dimensions_of_bonding": 3, "is_polar": false, "nearest_neighbours_Å": {"Sm–S": 2.82, "Ce–S": 2.86, "Na–S": 2.95}, "neighbours": {"Na1": "6 S (4 at 2.95 and 2 at 3.00 Å) [NaS₆ octahedron]", "Na2": "6 S (4 at 2.95 and 2 at 3.00 Å) [NaS₆ octahedron]", "Ce": "6 S at 2.86 Å [CeS₆ octahedron, angles 86 to 93°]", "Sm": "6 S at 2.82 Å [SmS₆ octahedron]", "S1": "1 Sm at 2.82 Å, 2 Ce at 2.86 Å and 3 Na (2 at 2.95 and 1 at 3.00 Å)", "S2": "1 Sm at 2.82 Å, 2 Ce at 2.86 Å and 3 Na (2 at 2.95 and 1 at 3.00 Å)"}, "lowest_mixture_of_other_formulas": [{"formula": "NaCeS2", "space_group": "R-3m", "share_of_atoms": 0.667, "formation_energy_eV_per_atom": -2.094, "structure_is_from": "the Materials Project"}, {"formula": "NaSmS2", "space_group": "R-3m", "share_of_atoms": 0.333, "formation_energy_eV_per_atom": -2.111, "structure_is_from": "the Materials Project"}], "energy_above_that_mixture_meV_per_atom": 1}, "structure": {"cell": {"a": 7.161, "b": 12.404, "c": 7.039, "beta": 109.82}, "sites": [["Na", "2a", 0, 0, 0], ["Na", "4g", 0, 0.3337, 0], ["Ce", "4h", 0, 0.1667, 0.5], ["Sm", "2d", 0, 0.5, 0.5], ["S", "4i", 0.2492, 0, 0.7336], ["S", "8j", 0.2424, 0.3356, 0.7344]], "relaxed_in": "r²SCAN", "before_relaxation": {"source": "a calculated one from the Alexandria database", "space_group": "C2/m", "cell": {"a": 7.136, "b": 12.361, "c": 7.078, "beta": 109.64}, "sites": [["Na", "2a", 0, 0, 0], ["Na", "4g", 0, 0.3338, 0], ["Ce", "4h", 0, 0.1667, 0.5], ["Sm", "2d", 0, 0.5, 0.5], ["S", "4i", 0.2462, 0, 0.732], ["S", "8j", 0.243, 0.3344, 0.7322]]}}, "notes_on_the_results": {"notes": ["Through its 6 S, each Na shares edges with 6 Na, 4 Ce and 2 Sm, and corners with 4 Ce and 2 Sm. Through its 6 S, Ce shares edges with 6 Na, 3 Ce and 3 Sm, and corners with 6 Na. Through its 6 S, Sm shares edges with 6 Na and 6 Ce, and corners with 6 Na.", "The magnetic order is undecided, since the lowest states are too close to rank with confidence.", "The gap depends on the order: in r²SCAN and on the same k-points, another state, with opposed spins and no net moment, has a gap that is 0.11 eV wider.", "The band gap is indirect, from Γ to the zone-boundary point k = (0, 1, 0). Both edges of the gap belong to the majority spin. The least direct gap within one spin lies at the zone-boundary point k = (0, 1, 0). Here k is in the reciprocal axes of the conventional cell."]}, "run_times": {"relaxation_and_ground_state": ["The learned potential PET-OMat, first guess at the structure, which DFT may not use (12 atoms): 15 s on 4 vCPUs (AMD EPYC).", "Our DFT code, r²SCAN single point, 5 runs (12 atoms, spin-polarised): from 48 s (36 k-points, light settings) to 83 s (36 k-points) on 4 vCPUs (Intel Xeon), summing to 5.3 min.", "Our DFT code, r²SCAN single point, 9 runs (spin-polarised): from 14 s (24 atoms, 20 k-points, light settings) to 55 s (12 atoms, 135 k-points) on 16 vCPUs (Intel Xeon), summing to 4.5 min.", "Our DFT code, r²SCAN relaxation (12 atoms, 4×4×4 k-mesh, spin-polarised, 6 steps): 80 s on 16 vCPUs (Intel Xeon).", "Our DFT code, r²SCAN single point (12 atoms, 36 k-points, light settings): 9 s on 4 vCPUs (Intel Xeon).", "Our DFT code, r²SCAN single point, 4 runs (24 atoms, spin-polarised, light settings): from 7 s (18 k-points) to 24 s (24 k-points) on 16 vCPUs, summing to 60 s.", "Our DFT code, r²SCAN single point with band energies, 2 runs (12 atoms, 135 k-points, spin-polarised): 87 s (bands at 152 k-points) and 89 s (bands at 19 k-points) on 16 vCPUs (Intel Xeon).", "Together these used 3.0 vCPU-hours."]}}